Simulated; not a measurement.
{"film": "amorphous Sn–Zn oxide (Sn:Zn = 2:1)", "defect": "an oxygen vacancy", "series": "Oxygen vacancies in amorphous Sn–Zn oxide (Sn:Zn = 2:1), from site to site", "method": "Plane-wave PAW DFT in our DFT code, at the one k-point (¼, ¼, ¼) and at the film's own fixed lattice. r²SCAN found the structures, with the middle of a smooth cutoff at 330 eV in the searches and then at 540 eV. HSE06, DD-PBE0 and HISS are single points at those structures, at 510 eV. DD-PBE0 has 1/ε∞ = 0.261 of exact exchange, by the film's calculated ε∞, and HISS is a double range-separated hybrid. An even number of electrons was relaxed without spin, and then tested for a lower magnetic state in r²SCAN, but in the hybrids only at saddles with a narrow gap. \"HSE06, relaxed\" is no single point, but has each structure converged again in HSE06. At each charge DFT relaxed starting structures about the site, and for a full shell that stayed there a learned potential proposed more. The lowest form at the site was taken, which needn't be the lowest in the cell. Where hops were searched, it then settled, step by step, into any lower minimum that it reaches with its electrons kept, either over less than 0.2 eV or, if that minimum is no hop away, by a way no higher than its lowest hop. Values are for the settled form unless they say otherwise. A vacancy lies at that O site of the perfect film which is left over when all O are matched to those by the least movement, so it can move while trapped electrons stay on some of the same metals. An ionised one often settles at another site, and its main level then includes that move. Annealing, which wasn't done, would let an ionised one find lower sites and the glass close up further about it, and so raise its levels. Where no other start held two electrons, some moved metals or an O by 1 to 3 Å to make room for them, and how fast such a form arises is unknown. A formation energy has the Fermi level at the conduction edge, counts O from ½O₂ and H from ½H₂ at rest, and has Kumagai and Oba's correction for a charge's images. A level (q/q′) is the Fermi level at which those charges tie. Levels are counted from the same method's conduction edge in the perfect cell, with its atoms at rest, so a negative one is in the gap and a positive one in the band. That edge is at Γ, from a 2×2×2 mesh. Electrons that spread over more than a quarter of the atoms are the band's, and give no value. Atoms' shares and charges, lengths and harmonic wavenumbers are r²SCAN's. A free energy adds the ideal gas and three modes for each atom that comes or goes, and no other change in the film's vibrations or edges. To see whether the glass itself had relaxed, each full shell's form was undone, with any missing O put back in the best of up to 25 holes. A form one hop away wasn't, and may include such a gain. It's the end of one of the lowest few hops, and others may end lower. A metal counts as bonded to O and to H within 2.6 and 2.35 Å for Sn and 2.5 and 2.25 Å for Zn. A bond to O is broken or made if it passes that by 0.15 Å on both sides. Coordinates are in Å from the O, the vacant site, the H or the middle of two H.", "film's_making": "The film is modelled by 6 cubic and periodic cells of 152 atoms, with no surface and no hydrogen of their own. They're fully oxidised (Sn at +4, Zn at +2), so no cation dopes them, and they have no carriers. A learned potential cooled each from a melt, at 30 K/ps from 1,900 to 700 K, at no pressure. Its cations began mixed at random, and cells so small can't show whether they would separate. r²SCAN relaxed the cells to zero pressure, though a cube keeps a shear stress, mostly of 1 to 2 GPa, and aged them: it put a vacancy (neutral, and +2) or a proton at each O, or a hydride beside each metal atom, relaxed, undid that and relaxed again, and kept forms that were over 0.04 eV lower with no O–O or metal–metal bond. A wider search can still find lower ones. A sputtered or ALD film isn't made so, and its structure may differ.", "known_errors": "A random sample of defects was repeated, across some tens of amorphous oxides of In or Sn with various other cations. At the same structures, 34 r²SCAN levels differed in VASP by 0.03 eV, and 70 formation energies by 0.05 (root mean squares; 2 and 4% of the gap). From each method's conduction edge, 136 levels lay on average 0.53 eV higher in r²SCAN than in the RPA with G₀W₀'s edge, and 0.38 higher in HSE06 (20 and 14% of G₀W₀'s gap). DD-PBE0's and HISS's differed from the RPA's by 2 and 4% of it (root mean squares), though their gaps are 19 and 23% wider. None of those was a one-electron level, or that of a hydroxyl's own search. The following tests are of the same methods in amorphous In–Ga–Zn oxides, and not in this film. At 34 sites r²SCAN's search was repeated with twice the effort and another seed. Of their 60 forms, 49 kept their energy within 0.05 eV. Seven came out lower, by up to 0.4 eV (about 30% of r²SCAN's gap), and four higher, by up to 0.75. Forms in five compositions were relaxed again in cells eight times as large, in r²SCAN at the lower cutoff and with no new search. Some bare vacancies then gave their electrons to the band, and fell by 0.4 to 1.5 eV (30% of r²SCAN's gap or more), so the small cell can hold forms that a film wouldn't. They were all three neutral ones whose filled level lay within 0.3 eV of the conduction edge, three of 13 from there to 0.7, and seven of nine at +1 within 0.6, but none of 13 deeper forms. With electrons kept at the defect, 39 levels moved by 0.05 eV (root mean square; 4% of that gap), and 81 formation energies by 0.06, but 20 others, in which more than five atoms move over 0.5 Å, by 0.18 (15%). Where the ionised vacancy barely stays at its site, how far it settles depends on the search. ", "lab_check": "Nothing that this method gives for defects in this film has been checked against measurements. Against six measured amorphous oxides with Sn or Mg, HSE06's gaps were on average 31% too narrow, and HISS's and DD-PBE0's 12 and 15% off (root mean squares). What follows is of the same method in oxides of In, Ga and Zn alone. We found no measured thermodynamic level or formation energy of this defect in an amorphous film, so those and their trends with composition are unchecked. In crystalline ZnO, each method makes the vacancy deep, with no stable +1 charge, as is observed. Its filled level's depth there was 32% (1.0 eV) less than its absorption peak's energy in HSE06, which misses our bar of 0.8 eV, and 9 to 11% less in DD-PBE0 and HISS. With no bar set, 53 neutral vacancies' filled levels in amorphous InGaZnO₄ were compared with the mean optical depths of states in two sorts of transistor, which were put down to vacancies only by comparison with DFT. On average HSE06's were 17 and 31% too shallow, DD-PBE0's 36 and 13% too deep, and HISS's within 15%. HSE06's gap of amorphous InGaZnO₄ is 21% under measured ones, and DD-PBE0's and HISS's are 8 to 9% over.", "cell": {"atoms": "Sn38 Zn19 O95", "side_Å": 12.52, "film's_density_g/cm³": 6.33}, "site": "cell 2, site 141 (SnZn3), an O that was chosen at random, apart from its cell's others", "that_O_in_the_perfect_film": {"its_metals_(and_how_many_O_each_has)": "Zn at 1.90 Å (4 O), Zn at 1.97 Å (5 O), Zn at 2.02 Å (4 O), Sn at 2.21 Å (6 O)", "Bader_charge_e": -1.27, "electron's_potential_energy_over_the_mean_at_O_eV": -0.01, "atoms_within_3.5_Å_xyz": "O 0.00 0.00 0.00; Zn -1.81 -0.51 -0.33; Zn 1.31 -0.50 -1.38; Zn 0.36 1.99 -0.09; Sn 1.28 -0.24 1.79; O 0.67 1.67 1.81; O 2.51 -0.77 0.16; O 1.06 1.22 -2.51; O -1.90 -2.38 -0.81; O -2.59 -1.11 1.51; O 2.33 2.20 -0.32; O -0.22 -1.32 -2.94; O -0.14 -0.52 3.24; O 1.54 -2.98 -0.83"}, "cell's_gap_eV": {"r²SCAN": 1.11, "HSE06": 2.19, "DD-PBE0": 3.0, "HISS": 3.1, "HSE06, relaxed": 2.29}, "calculated_static_permittivity_in_the_correction": 14.4, "charges": [{"charge": "+2", "starting_structures": "25, of which 2 went to another place or bonding", "film's_change": {"furthest_move": "Zn by 1.73 Å", "move_over_0.5_Å": "4 Zn, 1 O and 1 Sn", "bonds_broken": "1 Sn–O and 6 Zn–O", "bonds_made": "2 Sn–O and 4 Zn–O"}, "atoms_within_3.5_Å_xyz": "O 0.63 1.39 1.60; Zn 0.59 2.22 -0.10; Zn 1.93 -0.10 -1.42; O 2.35 -0.55 0.34; Sn 1.56 -0.35 2.17; O 1.05 1.28 -2.55; O -1.82 -2.40 -0.84; Zn -2.28 -0.94 -1.99; O -0.43 -1.25 -2.89; O -2.59 -1.02 1.57; O 2.42 2.23 -0.61; O -0.07 -0.62 3.33", "formation_energy_eV": {"r²SCAN": 2.43, "HSE06": 2.69, "DD-PBE0": 3.42, "HISS": 3.85, "HSE06, relaxed": 2.8}, "of_which_the_images'_correction_in_r²SCAN_eV": 0.32, "a_lower_form_one_hop_away": {"hop": "the vacancy moves", "barrier_in_r²SCAN_eV": 1.13, "formation_energy_eV": {"r²SCAN": 2.18, "HSE06": 2.3, "DD-PBE0": 3.03, "HISS": 3.4, "HSE06, relaxed": 2.32}, "notes": ["This site's list of hops leaves it out, as its search keeps only one for each place and each highest saddle.", "As an exception, this one was undone too, in r²SCAN at the lower cutoff, which showed no gain of the film's own of over 0.05 eV."]}}, {"charge": "+1", "starting_structures": "6, of which 2 gave electrons to the conduction band", "trapped_electrons": {"of_the_highest_filled_level": "Zn with 3 O has 24% (and gains 0.30 e), Zn with 3 O has 15% (and gains 0.27 e), Zn with 3 O has 10% (and gains 0.14 e)", "closest_of_those_metals": "Zn–Zn at 2.66 Å, against 2.96 in the perfect film"}, "film's_change": {"furthest_move": "Zn by 0.67 Å", "move_over_0.5_Å": "2 Zn and 1 Sn", "bonds_broken": "1 Sn–O and 3 Zn–O", "bonds_made": "1 Sn–O"}, "trapped_electrons'_Kohn–Sham_level_eV": {"r²SCAN": -0.59, "HSE06": -1.09, "DD-PBE0": -1.84, "HISS": -1.64, "HSE06, relaxed": -1.03}, "formation_energy_eV": {"r²SCAN": 3.48, "HSE06": 3.59, "DD-PBE0": 3.98, "HISS": 4.34, "HSE06, relaxed": 3.65}, "of_which_the_images'_correction_in_r²SCAN_eV": 0.11}, {"charge": "0", "starting_structures": "33, of which 8 gave electrons to the conduction band", "trapped_electrons": {"of_the_highest_filled_level": "Zn with 3 O has 20% (and gains 0.47 e), Zn with 3 O has 16% (and gains 0.48 e), Zn with 3 O has 13% (and gains 0.28 e)", "closest_of_those_metals": "Zn–Zn at 2.41 Å, against 2.96 in the perfect film"}, "film's_change": {"furthest_move": "Zn by 0.82 Å", "move_over_0.5_Å": "2 Zn", "bonds_broken": "1 Sn–O and 3 Zn–O", "bonds_made": "1 Sn–O"}, "atoms_within_3.5_Å_xyz": "Zn 0.59 -0.25 -1.07; Zn -1.79 -0.23 -0.34; Zn 0.20 1.88 -0.02; O 2.15 -0.49 0.24; O 0.65 1.46 1.82; Sn 1.53 -0.35 2.15; O 1.06 1.17 -2.54; O -1.88 -2.19 -0.81; O -0.09 -1.30 -2.72; O -2.60 -0.96 1.49; O 2.23 2.28 -0.35; O -0.12 -0.65 3.32", "trapped_electrons'_Kohn–Sham_level_eV": {"r²SCAN": -0.54, "HSE06": -1.08, "DD-PBE0": -1.82, "HISS": -1.57, "HSE06, relaxed": -1.17}, "formation_energy_eV": {"r²SCAN": 3.26, "HSE06": 3.2, "DD-PBE0": 3.24, "HISS": 3.64, "HSE06, relaxed": 3.2}}], "level_(+2/0)_from_the_conduction_edge_eV": {"r²SCAN": 0.42, "HSE06": 0.26, "DD-PBE0": -0.09, "HISS": -0.1, "HSE06, relaxed": 0.2}, "that_level_with_the_lower_forms_one_hop_away_eV": {"r²SCAN": 0.54, "HSE06": 0.45, "DD-PBE0": 0.11, "HISS": 0.12, "HSE06, relaxed": 0.44}, "stable_charge_at_the_conduction_edge,_before_any_hop": {"r²SCAN": "+2", "HSE06": "+2", "DD-PBE0": "0", "HISS": "0", "HSE06, relaxed": "+2"}, "those_methods_agree_on_it": false, "levels_with_every_charge_at_the_chosen_site_eV": {"(+2/+1)": {"r²SCAN": 1.05, "HSE06": 0.9, "DD-PBE0": 0.55, "HISS": 0.5, "HSE06, relaxed": 0.84}, "(+1/0)": {"r²SCAN": -0.22, "HSE06": -0.39, "DD-PBE0": -0.74, "HISS": -0.7, "HSE06, relaxed": -0.45}}, "correlation_energy_U_there,_the_second_electron's_level_less_the_first's_eV": {"r²SCAN": -1.27, "HSE06": -1.28, "DD-PBE0": -1.29, "HISS": -1.2, "HSE06, relaxed": -1.29}, "notes": ["At charge +2, the film doesn't go back once the defect is undone, but in r²SCAN stays 0.12 eV over where it began.", "At charge +1, in r²SCAN, the highest filled level lies over the conduction edge or within 0.6 eV of it, so in a larger cell the band may take its electrons.", "In DD-PBE0 and HISS, the other charge is the stable one after that hop."], "note_on_the_runs": "A run of rough relaxations has up to four, with the time of all and the steps of the longest.", "run_times": ["rough r²SCAN relaxations of a search, in our DFT code, 32 runs (151 to 152 atoms): 45 to 1,109 s each on 4 vCPUs (AMD EPYC, Intel Xeon).", "relaxations with a learned potential, and not DFT, 2 runs (151 atoms): 6 to 7 s each on one shared H100.", "r²SCAN relaxation and single point, in our DFT code, 6 runs (151 to 152 atoms): 147 to 504 s each on 8 vCPUs (AMD EPYC, Intel Xeon).", "single points in HSE06, DD-PBE0, HISS, with the search for lower states, in our DFT code, 4 runs (151 to 152 atoms): 537 to 4,181 s each on 16 vCPUs (AMD EPYC, Intel Xeon).", "HSE06 relaxation and single point, in our DFT code, 4 runs (151 to 152 atoms): 331 to 1,163 s each on 16 vCPUs (AMD EPYC).", "the molecule O₂ in each method, in our DFT code (2 atoms): 289 s on 8 vCPUs (AMD EPYC 9755).", "r²SCAN force constants by finite differences, in our DFT code (152 atoms): 221 s on 8 vCPUs (Intel Xeon).", "r²SCAN saddle search and single point, in our DFT code (151 atoms): 190 s on 8 vCPUs (AMD EPYC).", "single points in HSE06, DD-PBE0, HISS, with the search for lower states, in our DFT code (151 atoms): 36 s on one H100.", "HSE06 relaxation and single point, in our DFT code (151 atoms): 30 s on one H100.", "single points in r²SCAN, HSE06, DD-PBE0, HISS, with the search for lower states, in our DFT code (152 atoms): 1,984 s on 32 vCPUs (AMD EPYC).", "single points in HSE06, with the search for lower states, in our DFT code (152 atoms): 37 s on one H100."]}